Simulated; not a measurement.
{"formula": "C12H17NO4", "space_group": "P-1", "property": "electric field gradients and quadrupole couplings", "method": {"name": "r²SCAN+rVV10", "program": "dft", "known_error": "In our tests on 74 crystals, 83 quadrupole couplings of various elements lay typically 10% from the measured ones, and within 25% four times in five, though small ones can be far off."}, "notes": ["The gradients are for atoms at rest. Vzz is the tensor's principal value of largest size. A coupling is the size of eQVzz/h, for the isotope's tabulated quadrupole moment Q (Stone, IAEA, INDC(NDS)-0833, 2021). A site's number counts its element's sites in the structure's order.", "Our tests had no ²H, and no ¹⁴N in a molecule. Where water or a CH₃, NH₃ or NH₄ group turns, a measured coupling is an average, and can be far smaller.", "The remaining notes are on the crystal's structure and ground state.", "In a crystal of molecules, the gap in r²SCAN+rVV10 was typically 35 to 45% narrower than by G₀W₀ in our tests."], "caution": "Some of these results are doubtful; see the notes after them.", "values": {"sites": {"C1": {"Vzz_1e21_V_per_m2": 3.4, "asymmetry": 0.28}, "C2": {"Vzz_1e21_V_per_m2": 2.29, "asymmetry": 0.41}, "C3": {"Vzz_1e21_V_per_m2": -3.76, "asymmetry": 0.25}, "C4": {"Vzz_1e21_V_per_m2": 2.78, "asymmetry": 0.89}, "C5": {"Vzz_1e21_V_per_m2": 4.8, "asymmetry": 0.08}, "C6": {"Vzz_1e21_V_per_m2": 2.08, "asymmetry": 0.31}, "C7": {"Vzz_1e21_V_per_m2": -0.47, "asymmetry": 0.63}, "C8": {"Vzz_1e21_V_per_m2": 3.62, "asymmetry": 0.24}, "C9": {"Vzz_1e21_V_per_m2": -0.45, "asymmetry": 0.2}, "C10": {"Vzz_1e21_V_per_m2": -0.57, "asymmetry": 0.83}, "C11": {"Vzz_1e21_V_per_m2": -0.43, "asymmetry": 0.25}, "C12": {"Vzz_1e21_V_per_m2": 3.55, "asymmetry": 0.08}, "H1": {"Vzz_1e21_V_per_m2": 2.72, "asymmetry": 0.03, "isotope": "2H", "quadrupole_coupling_size_MHz": 0.188, "highest_NQR_line_MHz": 0.142}, "H2": {"Vzz_1e21_V_per_m2": 2.63, "asymmetry": 0.09, "isotope": "2H", "quadrupole_coupling_size_MHz": 0.182, "highest_NQR_line_MHz": 0.14}, "H3": {"Vzz_1e21_V_per_m2": 2.72, "asymmetry": 0.02, "isotope": "2H", "quadrupole_coupling_size_MHz": 0.188, "highest_NQR_line_MHz": 0.142}, "H4": {"Vzz_1e21_V_per_m2": 2.82, "asymmetry": 0.04, "isotope": "2H", "quadrupole_coupling_size_MHz": 0.195, "highest_NQR_line_MHz": 0.148}, "H5": {"Vzz_1e21_V_per_m2": 2.74, "asymmetry": 0.09, "isotope": "2H", "quadrupole_coupling_size_MHz": 0.19, "highest_NQR_line_MHz": 0.146}, "H6": {"Vzz_1e21_V_per_m2": 2.6, "asymmetry": 0.08, "isotope": "2H", "quadrupole_coupling_size_MHz": 0.18, "highest_NQR_line_MHz": 0.138}, "H7": {"Vzz_1e21_V_per_m2": 2.72, "asymmetry": 0.03, "isotope": "2H", "quadrupole_coupling_size_MHz": 0.188, "highest_NQR_line_MHz": 0.143}, "H8": {"Vzz_1e21_V_per_m2": 2.75, "asymmetry": 0.02, "isotope": "2H", "quadrupole_coupling_size_MHz": 0.19, "highest_NQR_line_MHz": 0.143}, "H9": {"Vzz_1e21_V_per_m2": 2.74, "asymmetry": 0.02, "isotope": "2H", "quadrupole_coupling_size_MHz": 0.189, "highest_NQR_line_MHz": 0.143}, "H10": {"Vzz_1e21_V_per_m2": 2.72, "asymmetry": 0.03, "isotope": "2H", "quadrupole_coupling_size_MHz": 0.188, "highest_NQR_line_MHz": 0.142}, "H11": {"Vzz_1e21_V_per_m2": 2.9, "asymmetry": 0.06, "isotope": "2H", "quadrupole_coupling_size_MHz": 0.2, "highest_NQR_line_MHz": 0.154}, "H12": {"Vzz_1e21_V_per_m2": 2.81, "asymmetry": 0.04, "isotope": "2H", "quadrupole_coupling_size_MHz": 0.194, "highest_NQR_line_MHz": 0.148}, "H13": {"Vzz_1e21_V_per_m2": 2.58, "asymmetry": 0.08, "isotope": "2H", "quadrupole_coupling_size_MHz": 0.178, "highest_NQR_line_MHz": 0.137}, "H14": {"Vzz_1e21_V_per_m2": 2.62, "asymmetry": 0.07, "isotope": "2H", "quadrupole_coupling_size_MHz": 0.181, "highest_NQR_line_MHz": 0.139}, "H15": {"Vzz_1e21_V_per_m2": 3.72, "asymmetry": 0.15, "isotope": "2H", "quadrupole_coupling_size_MHz": 0.257, "highest_NQR_line_MHz": 0.203}, "H16": {"Vzz_1e21_V_per_m2": 2.76, "asymmetry": 0.03, "isotope": "2H", "quadrupole_coupling_size_MHz": 0.191, "highest_NQR_line_MHz": 0.145}, "H17": {"Vzz_1e21_V_per_m2": 2.72, "asymmetry": 0.03, "isotope": "2H", "quadrupole_coupling_size_MHz": 0.188, "highest_NQR_line_MHz": 0.142}, "O1": {"Vzz_1e21_V_per_m2": -21.9, "asymmetry": 0.71, "isotope": "17O", "quadrupole_coupling_size_MHz": 13.6, "highest_NQR_line_MHz": 3.76}, "O2": {"Vzz_1e21_V_per_m2": 16.2, "asymmetry": 0.55, "isotope": "17O", "quadrupole_coupling_size_MHz": 10.0, "highest_NQR_line_MHz": 2.86}, "O3": {"Vzz_1e21_V_per_m2": -16.8, "asymmetry": 0.89, "isotope": "17O", "quadrupole_coupling_size_MHz": 10.4, "highest_NQR_line_MHz": 2.8}, "O4": {"Vzz_1e21_V_per_m2": -20.3, "asymmetry": 0.92, "isotope": "17O", "quadrupole_coupling_size_MHz": 12.5, "highest_NQR_line_MHz": 3.37}, "N": {"Vzz_1e21_V_per_m2": -2.54, "asymmetry": 0.37, "Vzz_axis": "at 58° to its shortest bond (to O)", "isotope": "14N", "quadrupole_coupling_size_MHz": 1.26, "highest_NQR_line_MHz": 1.06}}}, "structure": {"cell": {"a": 5.345, "b": 9.916, "c": 11.035, "alpha": 94.27, "beta": 104.73, "gamma": 98.3}, "sites": [["C", "2i", 0.0993, 0.2761, 0.4012], ["C", "2i", 0.0937, -0.0004, 0.6967], ["C", "2i", 0.1067, 0.0765, 0.2636], ["C", "2i", 0.1003, 0.8014, 0.5601], ["C", "2i", 0.1187, 0.8853, 0.1223], ["C", "2i", 0.2035, 0.2142, 0.3141], ["C", "2i", 0.1896, 0.6987, 0.9772], ["C", "2i", 0.1951, 0.9383, 0.6076], ["C", "2i", 0.2645, 0.5045, 0.8361], ["C", "2i", 0.279, 0.8478, 0.0346], ["C", "2i", 0.3391, 0.6566, 0.8843], ["C", "2i", 0.4109, 0.4602, 0.7435], ["H", "2i", -0.0209, 0.6812, 0.929], ["H", "2i", 0.0889, 0.124, 0.9288], ["H", "2i", 0.0533, 0.4785, 0.7907], ["H", "2i", 0.1694, 0.3824, 0.4399], ["H", "2i", 0.1677, 0.1064, 0.7323], ["H", "2i", 0.1352, 0.8189, 0.1979], ["H", "2i", 0.2142, 0.6323, 0.053], ["H", "2i", 0.2634, 0.9156, 0.9602], ["H", "2i", 0.3051, 0.444, 0.9159], ["H", "2i", 0.3025, 0.7187, 0.8055], ["H", "2i", 0.3601, 0.2701, 0.2826], ["H", "2i", 0.3489, 0.9956, 0.5755], ["H", "2i", 0.3506, 0.5072, 0.6558], ["H", "2i", 0.3767, 0.5051, 0.2166], ["H", "2i", 0.4648, 0.2847, 0.6678], ["H", "2i", 0.4855, 0.8628, 0.0878], ["H", "2i", 0.4495, 0.3183, 0.0697], ["O", "2i", 0.1741, 0.6135, 0.4476], ["O", "2i", 0.2158, 0.0258, 0.1772], ["O", "2i", 0.3544, 0.3147, 0.7187], ["O", "2i", 0.3502, 0.8151, 0.4189], ["N", "2i", 0.2127, 0.739, 0.4702]], "relaxed_in": "r²SCAN+rVV10", "starting_structure": "a measured one from the Crystallography Open Database"}, "ground_state": {"method": "r²SCAN+rVV10", "program": "dft", "energy_above_hull_meV_per_atom": 251, "magnetic_order": "none"}, "notes_on_the_results": {"notes": ["By Löwdin's projections, N's p orbital along the axis of Vzz holds 1.13 electrons, and the two across it 1.06 each on average. These counts move charge from anions to cations, so they compare only between sites with like neighbours, and to about 0.03 electron. In our tests an imbalance of under 0.2 electron followed the gradient poorly.", "Where the asymmetry is near 1, Vzz's sign and axis say little.", "The remaining notes are on the crystal's structure and ground state.", "Its volume ends 7% smaller than in the measured structure from which it began. The calculation leaves out thermal and zero-point expansion."]}, "run_times": {"this_property": ["r²SCAN+rVV10 single point with electric field gradients (68 atoms, 84 k-points): 25 s on 16 vCPUs (AMD EPYC).", "r²SCAN+rVV10 single point (68 atoms, 84 k-points): 40 s on 16 vCPUs (AMD EPYC).", "Together these used 17 vCPU-minutes."]}}